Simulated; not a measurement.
{"formula": "SrLa2S2F4", "space_group": "I4/mmm", "property": "point defect", "of": {"defect": "Ho on La's site"}, "method": {"name": "r²SCAN supercell at one k-point, searched from several starting structures in PBEsol, corrected for its size, and set against HSE06's band edges, with the 4f electrons of Ho held in the core, as many as Ho³⁺ has", "program": "VASP 6.6.1, with our DFT code for the band edges and the permittivity, and pydefect 0.10.1 for the correction", "known_error": "This sort of defect wasn't checked systematically, but donors' levels deeper than 0.1 eV were 0.4 eV from measured ones on average, and anion vacancies' 0.6 eV; any level at which the 4f shell of Ho gains or loses an electron is missing, and so is any charge that needs one; formation energies were 0.5 eV off for Schottky and Frenkel pairs, nearly all in halides, and a like calculation of neutral oxygen vacancies was 0.8 eV off."}, "notes": ["Charges from +2 to −2 were calculated, in a supercell of 81 atoms whose images lie 12.2 Å apart. There, at one mean-value k-point, away from Γ, VASP relaxed 15 defect structures with PBEsol, and then, with r²SCAN, the best at each charge that the defect held. A relaxation stops, often at its first step in the second functional, once it is predicted to gain under 4 meV more in the first or 8 meV in the second, and that gain is counted. One that runs out of steps may have up to 50 meV left. The size correction (after Kumagai and Oba) uses a static permittivity of 11.3 to 14.9 by axis.", "An electron that might trap itself beside it wasn't sought. Only the nearest neighbours are listed, so longer bonds may be left out.", "The remaining notes are on the crystal's structure and ground state.", "The gap in r²SCAN is typically 20 to 30% too narrow, by our tests."], "caution": "Some of these results are doubtful; see the notes after them.", "structure": {"cell": {"a": 4.062, "c": 19.747}, "sites": [["Sr", "2a", 0, 0, 0], ["La", "4e", 0, 0, 0.345], ["S", "4e", 0, 0, 0.1966], ["F", "8g", 0, 0.5, 0.0726]], "relaxed_in": "r²SCAN", "starting_structure": "a calculated one, made by putting other elements into a structure from the Materials Project or the Crystallography Open Database and relaxing it with the learned potential PET-OMat"}, "values": {"stable_charges": null, "transition_levels": null, "formation_energy_with_fermi_level_at_valence_band_top_eV": null, "formation_energy_with_fermi_level_in_mid_gap_eV": null}, "ground_state": {"method": "r²SCAN", "program": "our DFT code", "energy_above_hull_meV_per_atom": 1, "magnetic_order": "none"}, "notes_on_the_results": {"notes": ["The band edges are HSE06's, by our DFT code, 2.7 eV apart. Aligned by the mean electrostatic potential, HSE06's valence-band top lies 0.33 eV below r²SCAN's, and its conduction-band bottom 0.18 eV above r²SCAN's, whose gap is 2.24 eV with the supercell's settings. Unless it is said below, a deep level stays put while those edges move, so its depth changes by that edge's shift.", "The defect's levels aren't settled, since at a charge of +2 a run didn't finish or didn't settle.", "The study goes on without counting those runs of the defect, so none of the numbers below is settled. That leaves no calculated state at a charge of +2, though one there may be stable. It may lie far lower, so any formation energy below may be far too high, and any charge beyond those that were calculated is a guess. As the Fermi level rises through the gap, the defect's charge goes from +1 to 0. (+1/0) lies 0.54 eV above the valence-band top and 2.20 eV below the conduction-band bottom: its hole traps itself on a pair of S that were 3.46 Å apart. That comes from the closed shell's own orbital, counted from the band edge, which avoids the self-interaction that spreads such a carrier. This level moves with that edge, so HSE06's shift is no part of its depth. This study doesn't try the perfect crystal, which may trap a hole as deeply by itself.", "At a charge of 0, it has 4 F at 2.43 Å and 5 S at 2.90 to 2.94 Å, where La had 4 F at 2.60 Å and 5 S at 2.93 to 2.99 Å. At a charge of +1 the defect has the trapped hole. It is shared by two S, which close from 3.46 to 2.91 Å and hold 37% of its orbital each.", "Formation energy, not settled: 0.94 eV with the Fermi level in mid-gap (0.40 eV at the valence-band top and 0.94 eV at the conduction-band bottom), under the conditions of growth that favour the defect most, with chemical potentials, counted from the elements at 0 K, of −6.70 eV for Ho and −6.48 eV for La, in equilibrium with solid SrF₂ from the Materials Project, solid LaSF from the Materials Project, solid SrS from the Materials Project and solid Sr₄Ho₃F₁₇ (structure by analogy).", "At a charge of +1 the defect can capture an electron from the conduction-band bottom, which frees 2.20 eV. Its luminescence isn't settled, since its levels aren't, so these numbers are only for information. The atoms then move, by 3.9 amu^½ Å in mass-weighted distance, and give 1.07 eV to phonons, so the emission peaks at 1.14 eV. Of that relaxation, 0.27 eV is the correction for the cell's size, mostly for the ions' polarisation beyond it. The motion and its forces are only those within the cell. By the forces that set off that motion, the phonons' mean energy is 28 meV, and so the Huang–Rhys factor is 38. That makes the band 0.41 eV wide at half its height in the cold, and 0.58 eV at 300 K. The two states' parabolas cross 0.30 eV up, which is the classical barrier to capture without light. Any error in HSE06's gap passes into these energies.", "At a charge of +2 at least one starting structure didn't settle, or rearranged the whole cell, and is left out. The 4f electrons of Ho are held in the core, so any band edge, level or trapping that they would bring is left out. Much of the conduction-band bottom lies on La, whose 4f levels r²SCAN misplaces, so the defect's levels are less sure than usual."]}, "run_times": {"this_property": ["Our DFT code, r²SCAN single point (9 atoms, 64 k-points): 6 s on 4 vCPUs (Intel Xeon).", "Our DFT code, HSE06 single point with band energies (9 atoms, 64 k-points, bands at 1 k-point): 9.2 min on 16 vCPUs (Intel Xeon).", "Our DFT code, r²SCAN single point with band energies (9 atoms, 147 k-points, bands at 4 k-points): 8 s on 4 vCPUs (Intel Xeon).", "Our DFT code, r²SCAN DFPT Γ-point phonons, permittivity and Born charges with their ground state (9 atoms, 100 k-points, further k-points of its own for the field's response): 20 s on 16 vCPUs (AMD EPYC).", "pydefect, finite-size charge corrections, 15 runs: 2 to 4 s each on 4 vCPUs, summing to 43 s.", "Its runs, timed or not, include those on the perfect crystal, and any on an element, but not those behind its hull of competing phases."]}}